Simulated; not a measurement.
{"formula": "K3(S2O7)(HSO4)", "space_group": "P2_1/c", "property": "relaxed structure and formation energy", "method": {"name": "r²SCAN", "program": "dft", "known_error": "On oxides and halides in our tests, it missed measured formation enthalpies by 0.07 eV per atom and volumes by 1% on average. Its competing phases and elements may have used any of our builds. Put on one zero, their energies agreed within 0.13 meV per atom in nine of ten, but about one magnetic run in fifty ended in another state."}, "notes": ["A learned potential took the relaxation's first steps, and DFT finished it. No distortion of lower symmetry was looked for, except any that an order of spins or orbitals brings, so the crystal may be unstable against one.", "The hull is built from a list of measured and predicted phases of these elements, in the same method. Most of those were relaxed by a learned potential and then loosely by DFT, which in a few left the potential's cell as it was.", "A label such as K1 counts that element's sites, in the structure's order.", "The formation energy is relative to bcc K, H₂ molecules, orthorhombic S₈ and O₂ molecules.", "Our list of phases has no other structure of this formula, so none was compared.", "The gap in r²SCAN is typically 20 to 30% too narrow, by our tests."], "values": {"formation_energy_eV_per_atom": -1.752, "energy_above_hull_meV_per_atom": 1, "cohesive_energy_eV_per_atom": 4.25, "band_gap_eV": 6.14, "gap_is_direct": true, "least_direct_gap_eV": 6.14, "density_g_per_cm3": 2.48, "volume_Å3_per_atom": 14.51, "magnetic_order": "none", "dimensions_of_bonding": 3, "is_polar": false, "nearest_neighbours_Å": {"H–O": 1.01, "S–O": 1.45, "K–O": 2.68}, "neighbours": {"K1, K2 and K3": "9 O at 2.68 to 3.12 Å", "H": "1 O at 1.01 Å, facing 1 O at 1.57 Å (O–H···O 172°)", "S1 and S2": "4 O (3 at 1.45 and 1 at 1.65 Å)", "S3": "4 O (2 at 1.45, 1 at 1.47 and 1 at 1.58 Å)", "O1, O3, O5, O6, O8 and O9": "1 S at 1.45 Å and 3 K at 2.71 to 3.12 Å", "O2": "2 S at 1.65 Å (125° apart) and 1 K at 2.79 Å", "O4, O7 and O11": "1 S at 1.45 to 1.47 Å and 2 K at 2.68 to 2.94 Å", "O10": "1 H at 1.01 Å, 1 S at 1.58 Å and 2 K at 2.87 and 2.88 Å"}, "shortest_distances_of_other_pairs_Å": {"K–S": 3.42, "K–K": 3.99}, "lowest_mixture_of_other_formulas": [{"formula": "K2S2O7", "space_group": "C2/c", "share_of_atoms": 0.611, "formation_energy_eV_per_atom": -1.808, "structure_is_from": "the Materials Project"}, {"formula": "KHSO4", "space_group": "Pbca", "share_of_atoms": 0.389, "formation_energy_eV_per_atom": -1.667, "structure_is_from": "the Materials Project"}], "energy_above_that_mixture_meV_per_atom": 1}, "structure": {"cell": {"a": 13.286, "b": 8.186, "c": 9.678, "beta": 96.91}, "sites": [["K", "4e", 0.0609, 0.0782, 0.2685], ["K", "4e", 0.3124, 0.1147, 0.6485], ["K", "4e", 0.3305, 0.6401, 0.7904], ["H", "4e", 0.4948, 0.0896, 0.0995], ["S", "4e", 0.1019, 0.7289, 0.0112], ["S", "4e", 0.2087, 0.029, 0.947], ["S", "4e", 0.4883, 0.2493, 0.9193], ["O", "4e", 0.0012, 0.6799, 0.9516], ["O", "4e", 0.1088, 0.5931, 0.432], ["O", "4e", 0.1119, 0.7332, 0.6585], ["O", "4e", 0.1708, 0.158, 0.8528], ["O", "4e", 0.1827, 0.6265, 0.971], ["O", "4e", 0.2243, 0.075, 0.0931], ["O", "4e", 0.2908, 0.5644, 0.401], ["O", "4e", 0.3922, 0.1701, 0.3758], ["O", "4e", 0.4235, 0.6481, 0.0884], ["O", "4e", 0.4863, 0.2097, 0.0791], ["O", "4e", 0.4971, 0.0918, 0.8488]], "relaxed_in": "r²SCAN", "before_relaxation": {"source": "a calculated one from the Materials Project", "space_group": "P2_1/c", "cell": {"a": 13.698, "b": 8.251, "c": 9.971, "beta": 96.71}, "sites": [["K", "4e", 0.0597, 0.0801, 0.2661], ["K", "4e", 0.3137, 0.1157, 0.6474], ["K", "4e", 0.3311, 0.6401, 0.7898], ["H", "4e", 0.4976, 0.0923, 0.0936], ["S", "4e", 0.1041, 0.7284, 0.0091], ["S", "4e", 0.2086, 0.0296, 0.9448], ["S", "4e", 0.4884, 0.2485, 0.9151], ["O", "4e", 0.0064, 0.6791, 0.9494], ["O", "4e", 0.1107, 0.5931, 0.43], ["O", "4e", 0.1123, 0.7323, 0.6527], ["O", "4e", 0.1705, 0.159, 0.8544], ["O", "4e", 0.1838, 0.6265, 0.9709], ["O", "4e", 0.225, 0.0739, 0.088], ["O", "4e", 0.2884, 0.5625, 0.3975], ["O", "4e", 0.3951, 0.1677, 0.3764], ["O", "4e", 0.4244, 0.6533, 0.0968], ["O", "4e", 0.489, 0.2125, 0.0734], ["O", "4e", 0.4931, 0.0893, 0.8478]]}}, "notes_on_the_results": {"notes": ["Through their 4 O, S1 and S2 each share a corner with 1 S (S–O–S 125°). Through its 4 O, S3 shares no corner. That count leaves out K.", "The relaxed crystal is itself among the listed phases, one from the Materials Project, and the Materials Project or the COD lists a sample in its space group.", "No moments survive from a start with parallel spins.", "The band gap is direct, at Γ. The valence bands are as high at the zone-boundary point k = (0.5, 0, 0), to within 0.01 eV. Here k is in the reciprocal axes of the conventional cell."]}, "run_times": {"relaxation_and_ground_state": ["The learned potential PET-MAD, first guess at the structure, which DFT may not use (72 atoms): 35 s on 4 vCPUs (AMD EPYC).", "r²SCAN single point, 2 runs (72 atoms): 17 s (12 k-points, spin-polarised) and 17 s (36 k-points) on 16 vCPUs (AMD EPYC).", "r²SCAN relaxation (72 atoms, 12 k-points, 9 steps): 32 s on 16 vCPUs (Intel Xeon).", "r²SCAN single point with band energies, 2 runs (72 atoms, 12 k-points): 24 s (bands at 10 k-points) and 44 s (bands at 43 k-points) on 16 vCPUs.", "Together these used 38 vCPU-minutes."]}}